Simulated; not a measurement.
{"formula": "Ir4ZnAl3", "space_group": "Pmmm", "property": "Bader charges", "method": {"name": "r²SCAN, with Bader's analysis of the density", "program": "our DFT code", "known_error": "In our tests on over 100 crystals, our DFT code's and VASP's mean charges of an element differed by 0.01 e in the median, and by about 0.3 e at most, in perchlorates, where our DFT code's match a calculation with all the electrons."}, "notes": ["Sites are numbered by element in the order of the structure's list, and are given only where an element's atoms differ by 0.05 e or more.", "A Bader charge is not an oxidation state: in a salt it's usually smaller, and in an alloy it also counts how the atoms share the space.", "Our own script averages the atoms' charges, and gives any maximum of the density on a bond between two like atoms of a non-metal or metalloid to those atoms.", "Electrons between the atoms, as in an electride, count as an atom's unless the density has a maximum there.", "The values leave out spin–orbit coupling."], "values": {"mean_charges_e": {"Ir": -1.87, "Zn": 0.63, "Al": 2.28}, "charges_of_unlike_sites_e": {"Ir1": -1.55, "Ir2": -2.14, "Ir3": -1.9}, "mean_basin_volumes_Å3": {"Ir": 21.4, "Zn": 9.4, "Al": 4.2}}, "structure": {"cell": {"a": 2.989, "b": 4.239, "c": 8.468}, "sites": [["Ir", "1a", 0, 0, 0], ["Ir", "1c", 0, 0, 0.5], ["Ir", "2r", 0, 0.5, 0.2554], ["Zn", "1f", 0.5, 0.5, 0], ["Al", "1h", 0.5, 0.5, 0.5], ["Al", "2s", 0.5, 0, 0.2473]], "relaxed_in": "r²SCAN", "starting_structure": "a calculated one from the Alexandria database"}, "ground_state": {"method": "r²SCAN", "program": "our DFT code", "energy_above_hull_meV_per_atom": 7, "magnetic_order": "none"}, "notes_on_the_results": {"notes": ["The remaining notes are on the crystal's structure and ground state.", "The crystal lies 7 meV per atom above another structure of this formula, one built by analogy with a form of Sc₄ZnAl₃, in space group R-3m."]}, "run_times": {"this_property": ["Our DFT code, r²SCAN single point with Bader charges (8 atoms, 840 k-points): 26 s on 4 vCPUs (AMD EPYC)."]}}